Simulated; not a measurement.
{"formula": "AgCl", "space_group": "Fm-3m", "property": "an insulator's band gap by Slater's half-occupation idea, a semilocal stand-in for GW", "method": {"name": "the DFT-1/2 method, starting from the crystal as relaxed in r²SCAN", "program": "VASP 6.6.1; Quantum ESPRESSO 7.5 for the free atoms' tabulated potentials", "run_in": "PBEsol-1/2", "in_general": "Ferreira, Marques and Teles's method (2008) adds to PBEsol the change in an atom's potential on losing half an electron, cut off to give the widest gap. It is self-consistent, without spin–orbit coupling. Against Tran and Blaha's measured gaps (2017), ours average 0.3 eV too wide for 32 semiconductors (at worst 1.0), and too narrow for five wide-gap oxides (0.5), seven wide-gap halides (1.0), and copper(I) oxide and halides (0.9). Quantum ESPRESSO's atomic code gives that change in the potential, and VASP the levels. Our own scripts trim the change, add it to the PAW data, choose the shells and radii, and find the band edges.", "caveats": ["Its base functional and its rule for d shells were kept here partly because the alternatives overshot measured gaps further, and this crystal may have been among those compared."]}, "notes": ["In plain PBEsol, the valence top's projection on the atoms' orbitals is 58% Ag d and 42% Cl p. Half an electron was taken from each of Ag 4d and Cl 3p."], "values": {"band_gap_in_PBEsol-1/2_in_eV": 2.99, "excess_of_the_least_direct_gap_over_the_band_gap_in_PBEsol-1/2_in_eV": 1.78}, "structure": {"cell": {"a": 5.545}, "sites": [["Ag", "4a", 0, 0, 0], ["Cl", "4b", 0.5, 0.5, 0.5]], "relaxed_in": "r²SCAN", "starting_structure": "a measured one from the Crystallography Open Database"}, "notes_on_the_results": {"notes": ["Band gap in PBEsol-1/2, by VASP, on the structure that r²SCAN gave: 2.99 eV, indirect, from L to Γ. The least direct gap is 4.77 eV, at a point near k = (0.15, 0, 0). Here k is in the reciprocal axes of the conventional cell.", "The radii were scanned on a coarser k-mesh, where plain PBEsol gives a gap of 0.73 eV. With Ag 4d's potential cut off at 1.03, 1.21 and 1.42 Å, the gap is 2.85, 2.99 and 2.84 eV, against 1.55 without it, so 1.21 Å was taken. With Cl 3p's potential cut off at 1.44, 1.69 and 1.97 Å, the gap is 2.82, 2.99 and 2.82 eV, against 1.66 without it, so 1.68 Å was taken, at the peak of a curve through those.", "With the correction, the projection is 60% Ag d and 40% Cl p at the valence top, and 54% Ag s and 46% Cl s at the conduction bottom. Only 35% of the bottom projects on the atoms' orbitals, so much of it lies outside their spheres, which those shares don't show.", "Band gap in r²SCAN itself, by our DFT code in the ground state: 1.48 eV, indirect, from L to Γ."]}, "run_times": {"this_calculation": ["VASP, PBEsol-1/2 ground state and band-edge search, with the coarser runs that choose the correction (2 atoms, 6×6×6 k-mesh): 75 s on 16 vCPUs (AMD EPYC)."]}}